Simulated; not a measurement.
{"material": "AlN with Gd on 16.7% of the cation sites, as a (0001) film at +3% biaxial strain", "series": ["AlN with 8 X on cation sites, in a cell of 48 formula units, as a film at +3% strain: the element X changes", "AlN with n Gd on cation sites, in a cell of 48 formula units, as a film at +3% strain: the number n changes", "AlN with 8 Gd on cation sites, in a cell of 48 formula units, as a film: the strain changes"], "method": "Plane-wave PAW DFT in our DFT code, with static nuclei, in a neutral periodic cell of 48 formula units, Al40Gd8N48. Structures were searched with the learned potential PET-MAD, which also proposed the steps, and relaxed on r²SCAN+rVV10's forces at the k-point (¼, ¼, ¼). Values in r²SCAN, PBEsol and LDA are each relaxed again in that functional, on its own lattice, and HSE06's are single points on the r²SCAN+rVV10 structures. Energies, gaps and charges are taken on four k-points that include Γ, after a search for lower electronic states, which also tries spin in the main method, and in the others if the gap is narrow. A gap is between the last filled and the first empty level there, a defect's included. The smooth cutoff is centred at 570 eV, or 510 eV in HSE06. The film is a bulk cell with no surfaces, whose plane is held at this strain from the same composition's stress-free wurtzite phase (positive is tensile). Its height is free. The cations are in one fixed quasi-random arrangement. The 4f shell of Gd is held in the core. Coordinations are Hoppe's effective ones, with their weighted bond lengths. The dopants' and vacancies' sites aren't searched again in the reversed state, so it can differ in energy. Uniform reversal is a climbing elastic band on which the columns of atoms along c are held in step. The atoms are otherwise free. A barrier is its top over the starting state. That top wasn't tested for a second unstable direction, so a lower way may lie beside it. The polarisation is half the charge that a reversal moves along c, by Berry phases. Those phases, and the images' and the reversed state's energies, are at (¼, ¼, ¼). The steepest slope is the field along c at which the band's own path would run downhill throughout. Nothing is relaxed in a field, so it only estimates the intrinsic coercive field. Real films switch by nuclei and moving walls, at lower fields. The free path holds no atoms, and its barrier depends on the cell's size. It was searched with PET-MAD, on which its way between the saddles rests. The other methods have only the saddle that is highest in the main one.", "known_errors": ["The checks against measurements give mean differences, for r²SCAN+rVV10 unless another method is named. Our marks were set beforehand. A value's is in brackets, and changes between compositions or stresses have to be within 50% of their size, with 80% going the right way.", "The polarisation, against the remanent one of AlScN, AlBN, AlYN, AlGdN, GaScN and ZnMgO films: 7% off on 15 values (mark 10%); the changes are 37% off; 6 of 6 go the right way. This met our marks.", "The steepest slope of a uniform reversal's energy against its polarisation, in stress-free cells, against alloy films' coercive fields: 4.0 times as large on 9 values (mark 50%). This missed our marks. In clamped AlScN it's 6 times. Films switch by nuclei and moving walls.", "That slope's relative changes, against those of coercive fields: the changes are 39% off; 12 of 14 go the right way. This met our marks.", "Barriers have no measured values. Other dopants weren't checked, nor the effects of vacancies.", "VASP's r²SCAN+rVV10 differs by 1% on 6 barriers (of 228 meV per formula unit on average).", "In undoped crystals, on 24 barriers (of 409 meV per formula unit on average), the differences from the RPA are 3% for r²SCAN+rVV10, 4% for r²SCAN, 8% for PBEsol, 4% for LDA and 2% for HSE06.", "The free path is searched twice, the second time harder, and the lower sound one is kept. ", "Our DFT code warns that the Berry phases' mesh is coarse, but 2×2×4 k-points changed 7 polarisations by 0.2% at most.", "Another quasi-random arrangement of the dopants changed 12 uniform barriers by 4% on average, and 19 meV per formula unit at most."], "starting_state": {"r²SCAN+rVV10": {"a_A": 3.324, "c_A": 4.987, "c_over_a": 1.5, "mean_u": 0.3959, "least_and_most_buckling_of_a_column_A": [0.11, 0.64], "volume_per_cation_site_A3": 23.86, "by_element": {"Al": {"coordination": 3.9, "bond_A": 1.934, "bader_charge_e": 2.48}, "Gd": {"coordination": 4.2, "bond_A": 2.275, "bader_charge_e": 1.89}, "N": {"coordination": 3.6, "bond_A": 1.951, "bader_charge_e": -2.38}}, "mean_stress_in_the_plane_GPa": 9.8}, "gap_eV": {"r²SCAN+rVV10": 3.47, "HSE06": 4.19}}, "uniform_reversal": {"by the layered hexagonal structure": {"motion": "Each buckled layer flattens, and buckles the other way.", "barrier_meV_per_formula_unit": {"r²SCAN+rVV10": 256.8, "r²SCAN": 262.3, "PBEsol": 214.8, "LDA": 218.9, "HSE06": 255.7}, "polarisation_uC_per_cm2": {"r²SCAN+rVV10": 106.6, "r²SCAN": 106.8, "PBEsol": 104.4, "LDA": 105.8}, "steepest_slope_as_a_field_there_and_back_MV_per_cm": {"r²SCAN+rVV10": [23.8, 23.5], "r²SCAN": [24.1, 23.9], "PBEsol": [20.5, 20.4], "LDA": [21.2, 21.1]}, "reversed_state's_energy_meV_per_formula_unit": {"r²SCAN+rVV10": 3.9, "r²SCAN": 3.6, "PBEsol": 3.3, "LDA": 3.7}, "r²SCAN+rVV10": {"anions'_mean_travel_against_the_cations_A": 1.038, "effective_charge_of_an_anion_over_that_travel_e": -3.06, "images": {"charge_switched_uC_per_cm2": [0.0, 6.9, 17.5, 33.0, 54.2, 79.4, 106.8, 134.1, 159.3, 180.3, 195.8, 206.4, 213.2], "energy_meV_per_formula_unit": [0.0, 12.1, 47.4, 102.1, 170.7, 231.7, 256.6, 232.4, 172.3, 105.2, 51.3, 16.1, 3.9], "largest_force_left_eV_per_A": 0.03}}, "top": {"r²SCAN+rVV10": {"a_A": 3.324, "c_A": 4.555, "c_over_a": 1.37, "mean_u": 0.5002, "least_and_most_buckling_of_a_column_A": [-0.02, 0.01], "volume_per_cation_site_A3": 21.8, "by_element": {"Al": {"coordination": 3.8, "bond_A": 1.902, "bader_charge_e": 2.5}, "Gd": {"coordination": 4.6, "bond_A": 2.229, "bader_charge_e": 1.86}, "N": {"coordination": 3.5, "bond_A": 1.918, "bader_charge_e": -2.4}}, "mean_stress_in_the_plane_GPa": -9.2}, "gap_eV": {"r²SCAN+rVV10": 2.21, "HSE06": 2.91}}}}, "lowest_free_path_found": {"search": "PET-MAD relaxed 10 paths, towards 1 reversed state. The one that was kept, by its r²SCAN+rVV10 top, began as the route by the layered hexagonal structure, taken by single columns. It has 19 high summits in PET-MAD, of which r²SCAN+rVV10 refined 2.", "barrier_meV_per_formula_unit": {"r²SCAN+rVV10": 53.7, "r²SCAN": 50.8, "PBEsol": 52.5, "LDA": 54.7, "HSE06": 50.1}, "r²SCAN+rVV10": {"barrier_eV_per_cell": 2.58, "barrier_over_the_lowest_uniform_one": 0.21, "columns_at_the_top": {"under a fifth of the way": 12, "on their way": 2, "over four fifths of the way": 10}}, "top": {"r²SCAN+rVV10": {"a_A": 3.324, "c_A": 5.031, "c_over_a": 1.513, "mean_u": 0.488, "least_and_most_buckling_of_a_column_A": [-0.66, 0.65], "volume_per_cation_site_A3": 24.07, "by_element": {"Al": {"coordination": 3.9, "bond_A": 1.925, "bader_charge_e": 2.48}, "Gd": {"coordination": 4.3, "bond_A": 2.29, "bader_charge_e": 1.91}, "N": {"coordination": 3.5, "bond_A": 1.94, "bader_charge_e": -2.39}}, "mean_stress_in_the_plane_GPa": 8.4}, "gap_eV": {"r²SCAN+rVV10": 3.1, "HSE06": 3.79}}}, "changes": {"from": "AlN with Gd on 16.7% of the cation sites, as a (0001) film at 0% biaxial strain", "the barrier to uniform reversal by the layered hexagonal structure, in meV per formula unit": {"r²SCAN+rVV10": -173.0, "r²SCAN": -167.7, "PBEsol": -172.3, "LDA": -180.3, "HSE06": -169.2, "methods_agree_on_the_sign": "yes"}, "the barrier on the lowest free path found, in meV per formula unit": {"r²SCAN+rVV10": -10.6, "r²SCAN": -9.5, "PBEsol": -10.6, "LDA": -11.6, "HSE06": -10.0, "methods_agree_on_the_sign": "yes"}, "the polarisation that reverses by the layered hexagonal structure, in μC/cm²": {"r²SCAN+rVV10": -14.7, "r²SCAN": -14.3, "PBEsol": -15.8, "LDA": -16.2, "methods_agree_on_the_sign": "yes"}}, "r²SCAN+rVV10_structure_at_the_top_by_the_layered_hexagonal_structure": {"cell_A": [[9.973, 0.0, 0.0], [0.0, 11.516, 0.0], [0.0, 0.0, 9.11]], "fractional_positions": {"Al": "0.9986 0.0030 0.9697; 0.1572 0.2443 0.9710; 0.9966 0.1619 0.2220; 0.1630 0.4076 0.2007; 0.9941 0.0018 0.4794; 0.1538 0.2485 0.4755; 0.9951 0.1653 0.7261; 0.1559 0.4037 0.7427; 0.0040 0.5035 0.9553; 0.1545 0.7593 0.9715; 0.0067 0.6747 0.2185; 0.1599 0.9272 0.2056; 0.9980 0.5038 0.4954; 0.1548 0.7573 0.4761; 0.9963 0.6697 0.7311; 0.1562 0.9248 0.7416; 0.3286 0.0017 0.9725; 0.5029 0.2455 0.9889; 0.3256 0.1727 0.2053; 0.5041 0.4009 0.2141; 0.5037 0.2445 0.4574; 0.3275 0.1645 0.7426; 0.3322 0.4866 0.9743; 0.4995 0.7528 0.9617; 0.4966 0.9294 0.2250; 0.5048 0.7568 0.4877; 0.5033 0.9234 0.7236; 0.8334 0.2540 0.9615; 0.6714 0.1614 0.2411; 0.6739 0.9970 0.4763; 0.8355 0.2496 0.4871; 0.6693 0.1601 0.7067; 0.8397 0.4197 0.7253; 0.6719 0.5018 0.9663; 0.8408 0.7488 0.9639; 0.8440 0.9189 0.2389; 0.6743 0.5012 0.4810; 0.8408 0.7508 0.4873; 0.6764 0.6737 0.7253; 0.8395 0.9160 0.7119", "Gd": "0.3257 0.0080 0.4755; 0.5127 0.3991 0.7276; 0.3238 0.6625 0.2199; 0.3247 0.4817 0.4670; 0.3259 0.6689 0.7262; 0.6739 0.0005 0.9747; 0.8487 0.4158 0.2255; 0.6691 0.6752 0.2247", "N": "0.9995 0.0053 0.2229; 0.1544 0.2455 0.2070; 0.9978 0.1629 0.4836; 0.1317 0.4013 0.4760; 0.9951 0.0046 0.7262; 0.1608 0.2413 0.7396; 0.9899 0.1658 0.9650; 0.1595 0.4100 0.9681; 0.0357 0.5203 0.2207; 0.1486 0.7706 0.2023; 0.0035 0.6648 0.4874; 0.1407 0.9116 0.4743; 0.0041 0.5020 0.7303; 0.1413 0.7675 0.7452; 0.9973 0.6641 0.9625; 0.1630 0.9272 0.9734; 0.3289 0.0079 0.2112; 0.5024 0.2362 0.2217; 0.3268 0.2006 0.4677; 0.5299 0.4029 0.4618; 0.3257 0.0003 0.7370; 0.4990 0.2127 0.7230; 0.3314 0.1699 0.9797; 0.5040 0.4104 0.9804; 0.3340 0.4628 0.2065; 0.4924 0.7763 0.2231; 0.3275 0.6889 0.4764; 0.5170 0.9152 0.4843; 0.3155 0.4779 0.7342; 0.5205 0.7621 0.7264; 0.3345 0.6603 0.9735; 0.4799 0.9119 0.9645; 0.6704 0.9975 0.2386; 0.8346 0.2297 0.2350; 0.6692 0.1631 0.4738; 0.8359 0.4201 0.4904; 0.6764 0.9985 0.7128; 0.8301 0.2520 0.7134; 0.6710 0.1883 0.9740; 0.8417 0.4173 0.9604; 0.6521 0.4893 0.2105; 0.8588 0.7618 0.2377; 0.6684 0.6659 0.4881; 0.8364 0.9167 0.4775; 0.6903 0.5138 0.7369; 0.8375 0.7541 0.7134; 0.6713 0.6731 0.9617; 0.8590 0.9034 0.9735"}}, "run_times": ["one route's r²SCAN+rVV10 relaxations and elastic bands in our DFT code, with starts and steps from PET-MAD (96 atoms): 1,491 s on 8 vCPUs (Intel Xeon).", "a search for paths with PET-MAD, and its r²SCAN+rVV10 saddles in our DFT code, 2 runs (96 atoms): 2,177 to 5,213 s each on 16 vCPUs (Intel Xeon).", "r²SCAN+rVV10 single points in our DFT code, with a search for lower electronic states and Bader charges (96 atoms): 805 s on 8 vCPUs (Intel Xeon).", "the phases, bands and saddle relaxed again in r²SCAN, in our DFT code, with steps from PET-MAD (96 atoms): 1,060 s on 8 vCPUs (Intel Xeon).", "r²SCAN single points in our DFT code, with a search for lower electronic states (96 atoms): 189 s on 8 vCPUs (AMD EPYC).", "the phases, bands and saddle relaxed again in PBEsol, in our DFT code, with steps from PET-MAD (96 atoms): 392 s on 8 vCPUs (Intel Xeon).", "PBEsol single points in our DFT code, with a search for lower electronic states (96 atoms): 189 s on 8 vCPUs (Intel Xeon).", "the phases, bands and saddle relaxed again in LDA, in our DFT code, with steps from PET-MAD (96 atoms): 1,624 s on 8 vCPUs (Intel Xeon).", "LDA single points in our DFT code, with a search for lower electronic states (96 atoms): 100 s on 8 vCPUs (AMD EPYC).", "HSE06 single points in our DFT code, with a search for lower electronic states (96 atoms): 1,058 s on 16 vCPUs (Intel Xeon).", "r²SCAN+rVV10 single points in our DFT code, with a search for lower electronic states and Berry phases (96 atoms): 504 s on 8 vCPUs (Intel Xeon).", "r²SCAN single points in our DFT code, with a search for lower electronic states and Berry phases (96 atoms): 370 s on 8 vCPUs (Intel Xeon).", "PBEsol single points in our DFT code, with a search for lower electronic states and Berry phases (96 atoms): 392 s on 8 vCPUs (Intel Xeon).", "LDA single points in our DFT code, with a search for lower electronic states and Berry phases (96 atoms): 158 s on 8 vCPUs (Intel Xeon)."]}